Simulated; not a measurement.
{"formula": "MgHfN2", "space_group": "I4_1/amd", "property": "point defect", "of": {"defect": "S on N's site"}, "method": {"name": "r²SCAN supercell at one k-point, searched from several starting structures in PBEsol, corrected for its size, and set against HSE06's band edges", "program": "VASP 6.6.1, with our DFT code for the band edges and the permittivity, and pydefect 0.10.1 for the correction", "known_error": "Twenty donors' levels were 0.15 eV from measured ones on average, but the seven deeper than 0.1 eV were 0.4 off and the worst 1.4; formation energies were 0.5 eV off for Schottky and Frenkel pairs, nearly all in halides, and a like calculation of neutral oxygen vacancies was 0.8 eV off."}, "notes": ["Charges from +1 to −1 were calculated, in a supercell of 80 atoms whose images lie 9.9 Å apart. There, at one mean-value k-point, away from Γ, VASP relaxed eight defect structures with PBEsol, and then, with r²SCAN, the best at each charge that the defect held. A relaxation stops, often at its first step in the second functional, once it is predicted to gain under 4 meV more in the first or 8 meV in the second, and that gain is counted. One that runs out of steps may have up to 50 meV left. The size correction (after Kumagai and Oba) uses a static permittivity of 38 to 46 by axis.", "N₂ is taken as no richer than at 1000 K and 1 bar, and all else is at 0 K.", "Only the nearest neighbours are listed, so longer bonds may be left out.", "The remaining notes are on the crystal's structure and ground state.", "The gap in r²SCAN is typically 20 to 30% too narrow, by our tests."], "caution": "Some of these results are doubtful; see the notes after them.", "values": {"host_band_gap_eV": 1.78, "stable_charges": [1, 0], "transition_levels": [{"charges": "+1/0", "above_valence_band_eV": 1.78, "below_conduction_band_eV": 0.0, "kind": "shallow donor"}], "formation_energy_with_fermi_level_at_valence_band_top_eV": {"+1": 0.44, "0": 2.22}, "formation_energy_with_fermi_level_in_mid_gap_eV": 1.34, "growth_for_these_energies": {"favours_the_defect": "most", "chemical_potentials_from_elements_at_0_K_eV": {"S": -2.09, "N": -1.51}, "in_equilibrium_with": ["solid MgS from the Materials Project", "solid MgHf₃N₄ from Alexandria"]}}, "structure": {"origin_choice": 2, "cell": {"a": 4.418, "c": 9.142}, "sites": [["Mg", "4a", 0, 0.75, 0.125], ["Hf", "4b", 0, 0.25, 0.375], ["N", "8e", 0, 0.25, 0.1353]], "relaxed_in": "r²SCAN", "starting_structure": "a calculated one from the Open Quantum Materials Database"}, "ground_state": {"method": "r²SCAN", "program": "our DFT code", "energy_above_hull_meV_per_atom": 0, "magnetic_order": "none"}, "notes_on_the_results": {"notes": ["Aligned by the mean electrostatic potential, HSE06's valence-band top lies 0.50 eV below r²SCAN's, and its conduction-band bottom 0.04 eV above r²SCAN's, whose gap is 1.25 eV with the supercell's settings. These values leave out spin–orbit coupling, which narrows the ground state's gap by 0.06 eV. Unless it is said below, a deep level stays put while those edges move, so its depth changes by that edge's shift.", "The level (+1/0) is shallow: no deeper state of its electron was found by a search that began in PBEsol, and a hydrogen-like model with a calculated band mass of 0.28 free-electron masses binds it by under 0.01 eV.", "At a charge of +1, it has 3 Mg at 2.35 to 2.41 Å and 3 Hf at 2.43 to 2.50 Å, where N had 3 Hf at 2.20 Å and 3 Mg at 2.21 to 2.38 Å.", "At a charge of −1 the extra electrons spread widely from each of the search's usual starting structures that settled in PBEsol, whose conduction band lies too low. So four distorted starting structures were relaxed again at a k-point where that band lies 0.60 eV higher. None gave a settled structure with those electrons localised in the gap. A DX centre isn't ruled out."]}, "run_times": {"this_property": ["Our DFT code, r²SCAN single point (8 atoms, 5×5×5 k-mesh): 7 s on 4 vCPUs (AMD EPYC).", "Our DFT code, HSE06 single point (8 atoms, 6×6×6 k-mesh): 21 s on 16 vCPUs (AMD EPYC).", "Our DFT code, r²SCAN single point with band energies (8 atoms, 245 k-points, bands at 4 k-points): 7 s on 4 vCPUs (AMD EPYC).", "Our DFT code, r²SCAN DFPT Γ-point phonons, permittivity and Born charges with their ground state (8 atoms, 245 k-points, further k-points of its own for the field's response): 14 s on 16 vCPUs (AMD EPYC).", "pydefect, finite-size charge corrections, 7 runs: 2 s each on 4 vCPUs (AMD EPYC), summing to 14 s.", "Its runs, timed or not, include those on the perfect crystal, and any on an element, but not those behind its hull of competing phases."]}}